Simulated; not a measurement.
{"formula": "RbEuF3", "space_group": "R-3c", "property": "magnetic ground state among collinear orders", "method": {"name": "r²SCAN", "program": "dft", "known_error": "On compounds whose moments are Eu's in our tests, it told rightly whether a magnet has a net moment or is an antiferromagnet in 40 of 65, gave a net moment to 25 of the 51 antiferromagnets, and gave moments to all 6 that have no magnetic order. Its competing phases and elements may have used any of our builds. Put on one zero, their energies agreed within 0.13 meV per atom in nine of ten, but about one magnetic run in fifty ended in another state."}, "notes": ["The moments are spins alone, and a site's is that within a sphere whose radius is about 0.4 of its atom's shortest bond.", "The polarisation is averaged over about 0.1 eV.", "r²SCAN can make the volume of a compound of divalent Eu 5% too small.", "r²SCAN can choose the wrong magnetic order in a metal."], "caution": "Some of these results are doubtful; see the notes after them.", "structure": {"cell": {"a": 6.679, "c": 15.878}, "sites": [["Rb", "6a", 0, 0, 0.25], ["Eu", "6b", 0, 0, 0], ["F", "18e", 0.4183, 0, 0.25]], "relaxed_in": "r²SCAN", "starting_structure": "a calculated one, made by putting other elements into a structure from the Materials Project or the Crystallography Open Database and relaxing it with the learned potential PET-OMat"}, "values": {"magnetic_order": "ferromagnetic", "kind_of_order_is_decided_in_this_method": false, "net_moment_μB_per_formula_unit": 6.99, "magnetisation_T": 0.8, "site_moments_μB": {"Eu": 6.72}, "spin_polarisation_at_fermi_level_percent": 91, "list_of_orders": [{"order": "parallel spins", "energy_meV_per_magnetic_atom": 0}, {"order": "spins opposed in 1/3 of the Eu–Eu pairs at 4.68 Å and 2/3 at 6.55 Å", "energy_meV_per_magnetic_atom": 2.8}, {"order": "spins opposed in half of the Eu–Eu pairs at 4.68 Å and all at 6.55 Å", "energy_meV_per_magnetic_atom": 2.9}, {"order": "spins opposed in all of the Eu–Eu pairs at 4.68 Å and none at 6.55 Å", "energy_meV_per_magnetic_atom": 3.3}]}, "ground_state": {"method": "r²SCAN", "program": "dft", "energy_above_hull_meV_per_atom": 51}, "notes_on_the_results": {"notes": ["By their coarse meshes of k-points, the list's energies can be several meV off.", "The magnetic order is undecided, since the lowest states are too close to rank with confidence. One of them has opposed spins and no net moment, and the values are for another. The pairs that F bridges at over 140° are Eu–F–Eu at 4.68 Å (154°).", "This is the lowest state found from ten collinear starts. The list's distances and energies, per Eu, are from rougher runs with fewer k-points, on the structure relaxed from parallel spins. With the full k-points, and relaxed only where that promised a gain, the best other state lies 1.4 meV per Eu higher. The list leaves out further states, from +3.4 up.", "It isn't a half-metal: the minority spin has a gap of 6.94 eV, but the Fermi level lies 0.20 eV above it. r²SCAN puts europium's filled 4f states too high, which often closes a gap, and then makes its magnetic order and spin polarisation unreliable. In that functional the crystal's electrons nearly fill whole bands, so the real one may well be a semiconductor."]}}